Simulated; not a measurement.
{"formula": "Zr2Ir2BiAs", "space_group": "Pm", "property": "effective masses", "method": {"name": "r²SCAN without spin–orbit coupling or phonons, as the bare bands' conductivity masses, averaged over each edge's carriers at 300 K", "program": "The DFT code and BoltzTraP2 26.3.1", "known_error": "Without spin–orbit coupling, masses in compounds of Tl, Pb, Bi, Po or At can be far off, and in our tests on two lead chalcogenides were about four times the measured ones or more."}, "notes": ["A carrier's mass is the harmonic mean over directions.", "The distance to the next band is the least at one k-point, among the states within 0.1 eV of the edge.", "A density-of-states mass gives the effective density of states at 300 K, and can lie under the conductivity mass where a band isn't parabolic.", "Spin–orbit coupling on its heavy atoms can change the masses markedly.", "The remaining notes are on the crystal's structure and ground state.", "The ground state's band edges weren't searched for again with spin–orbit coupling, so its gap with that may be too wide. The ground state's two gaps alone don't show whether spin–orbit coupling has inverted the bands.", "Without spin–orbit coupling, the gap in r²SCAN of a compound of Pb, Bi or Po can be far wider than the real one, as it is in PbTe and Bi₂Te₃.", "With spin–orbit coupling a gap in r²SCAN is usually too narrow, unless the bands are inverted, so it needn't be nearer the real one than the gap without."], "caution": "Some of these results are doubtful; see the notes after them.", "structure": {"cell": {"a": 10.89, "b": 4.443, "c": 10.911, "beta": 109.5}, "sites": [["Zr", "1a", 0, 0, 0], ["Zr", "1a", 0.2417, 0, 0.7544], ["Zr", "1a", 0.4909, 0, 0.5081], ["Zr", "1a", 0.7497, 0, 0.27], ["Zr", "1b", 0.1206, 0.5, 0.3921], ["Zr", "1b", 0.3748, 0.5, 0.1343], ["Zr", "1b", 0.6141, 0.5, 0.8768], ["Zr", "1b", 0.874, 0.5, 0.6327], ["Ir", "1a", 0.0007, 0, 0.7543], ["Ir", "1a", 0.2411, 0, 0.5134], ["Ir", "1a", 0.5049, 0, 0.2678], ["Ir", "1a", 0.745, 0, 0.0067], ["Ir", "1b", 0.1237, 0.5, 0.1218], ["Ir", "1b", 0.3623, 0.5, 0.875], ["Ir", "1b", 0.6102, 0.5, 0.6245], ["Ir", "1b", 0.8739, 0.5, 0.3943], ["Bi", "1a", 0.2449, 0, 0.2586], ["Bi", "1a", 0.4953, 0, 0.009], ["Bi", "1a", 0.7444, 0, 0.7546], ["Bi", "1b", 0.8728, 0.5, 0.1345], ["As", "1a", 0.9963, 0, 0.5113], ["As", "1b", 0.1228, 0.5, 0.8803], ["As", "1b", 0.3676, 0.5, 0.6331], ["As", "1b", 0.6207, 0.5, 0.3873]], "relaxed_in": "r²SCAN", "starting_structure": "a calculated one from the Open Quantum Materials Database"}, "values": {"electron_mass_mₑ": 0.11, "electron_masses_by_direction_mₑ": {"at 4° from c": 0.12, "across that direction": 0.11}, "electron_density_of_states_mass_mₑ": 0.098, "effective_density_of_conduction_states_at_300_K_per_cm3": 7.7e+17, "conduction_bottom_at": "Γ", "distance_to_the_next_conduction_band_eV": 1.12, "hole_mass_mₑ": 0.55, "hole_masses_by_direction_mₑ": {"along b": 0.36, "at 18° from the normal to the bc plane": 0.57, "at 18° from c": 1.1}, "hole_density_of_states_mass_mₑ": 1.2, "effective_density_of_valence_states_at_300_K_per_cm3": 3.4e+19, "valence_top_at": "Γ", "distance_to_the_next_valence_band_eV": 0.0}, "ground_state": {"method": "r²SCAN", "program": "dft", "energy_above_hull_meV_per_atom": 30, "magnetic_order": "none"}, "notes_on_the_results": {"notes": ["Spin–orbit coupling may invert these bands, which would make these masses false."]}, "run_times": {"this_property": ["r²SCAN single point with band energies, 6 runs (24 atoms, 48 k-points): from 59 s (bands at 39 k-points) to 5.8 min (bands at 320 k-points) on 16 vCPUs, summing to 17 min.", "BoltzTraP2, band interpolation and Boltzmann transport (24 atoms, 8 bands, 785 irreducible k-points): 29 s on 4 vCPUs (AMD EPYC).", "Together these used 4.5 vCPU-hours."]}}